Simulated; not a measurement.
{"series": "The ions of Hf(NMe2)₄₋ₙ(OiPr)ₙ, in the gas", "what_changes": "the number of NMe2 ligands that OiPr replaces, n", "about": "These values are gathered from the members' own records, and the series may have further members that aren't given here. A pair of members is compared in the methods that have both. The methods disagree on it if two put it in opposite orders, each by more than any stated margin, and it's otherwise too close to tell if one is within that margin. Signs are counted likewise. A percentage is null where the mean size is within the margin. Agreement between methods doesn't show that they're right.", "quantities": [{"quantity": "the vertical ionisation energy, in eV", "methods_and_checks": ["Single points in PySCF, in a triple-zeta basis with diffuse functions (quadruple zeta for CCSD(T)), on ωB97X-D3(BJ) structures, with a shared spin–orbit shift and, unless the value is vertical, zero-point energy. A member may never have been made. The check that follows covers only the members that are marked as within it. On 24 measured vertical ionisation energies of transition metals' compounds (d⁰ and d¹⁰ halides and oxides, metallocenes and two carbonyls), ωB97M-V is off by a mean of 0.22 eV (2.3%), which passes the limit of 5% that was set beforehand, as do its trends."], "members": [{"member": "Hf(NMe2)4", "ωB97M-V": 7.58, "PBE0-D3(BJ)": 7.06, "r²SCAN-D4": 6.7, "B2GP-PLYP-D3(BJ)": 7.54}, {"member": "Hf(NMe2)3(OiPr)", "ωB97M-V": 7.69, "PBE0-D3(BJ)": 7.28, "r²SCAN-D4": 6.96, "B2GP-PLYP-D3(BJ)": 7.65}, {"member": "Hf(OiPr)4", "ωB97M-V": 9.37, "PBE0-D3(BJ)": 8.71, "r²SCAN-D4": 8.21, "B2GP-PLYP-D3(BJ)": 9.19}], "agreement": {"margin": 0.05, "all methods": {"on_each_member's_sign": {"agree": 3, "disagree": 0}, "on_each_pair's_order": {"agree": 3, "disagree": 0}}, "PBE0-D3(BJ) against ωB97M-V": {"on_each_member's_sign": {"agree": 3, "disagree": 0}, "on_each_pair's_order": {"agree": 3, "disagree": 0}, "mean_difference": -0.53, "mean_absolute_difference_as_percent_of_the_mean_size": 6.5, "mean_absolute_difference_in_changes_between_members_as_percent_of_their_mean_size": 14.0}, "r²SCAN-D4 against ωB97M-V": {"on_each_member's_sign": {"agree": 3, "disagree": 0}, "on_each_pair's_order": {"agree": 3, "disagree": 0}, "mean_difference": -0.923, "mean_absolute_difference_as_percent_of_the_mean_size": 11.2, "mean_absolute_difference_in_changes_between_members_as_percent_of_their_mean_size": 24.0}, "B2GP-PLYP-D3(BJ) against ωB97M-V": {"on_each_member's_sign": {"agree": 3, "disagree": 0}, "on_each_pair's_order": {"agree": 3, "disagree": 0}, "mean_difference": -0.0867, "mean_absolute_difference_as_percent_of_the_mean_size": 1.1, "mean_absolute_difference_in_changes_between_members_as_percent_of_their_mean_size": 7.8}}}, {"quantity": "the adiabatic ionisation energy, in eV", "methods_and_checks": ["Single points in PySCF, in a triple-zeta basis with diffuse functions (quadruple zeta for CCSD(T)), on ωB97X-D3(BJ) structures, with a shared spin–orbit shift and, unless the value is vertical, zero-point energy. A member may never have been made. Each ion has the lowest form that any start reached. Other isomers weren't searched for, and may lie lower. The check that follows covers only the members that are marked as within it. On 23 measured adiabatic ionisation energies of transition metals' compounds (small oxides, carbonyls, Cp compounds and three monofluorides), ωB97M-V is off by a mean of 0.22 eV (2.9%), which passes the limit of 5% that was set beforehand, as do its trends."], "members": [{"member": "Hf(NMe2)4", "ωB97M-V": 6.95, "PBE0-D3(BJ)": 6.75, "r²SCAN-D4": 6.57, "B2GP-PLYP-D3(BJ)": 6.89}, {"member": "Hf(NMe2)3(OiPr)", "ωB97M-V": 6.98, "PBE0-D3(BJ)": 6.76, "r²SCAN-D4": 6.61, "B2GP-PLYP-D3(BJ)": 6.92}, {"member": "Hf(OiPr)4", "note": "In r²SCAN-D4 the adiabatic ionisation energy is above the vertical one, by up to 0.10 eV in electronic energy, which a method's own lowest structures and states couldn't give. These are single points on ωB97X-D3(BJ)'s, so at least one of the two values is poor there.", "ωB97M-V": 8.69, "PBE0-D3(BJ)": 8.48, "r²SCAN-D4": 8.3, "B2GP-PLYP-D3(BJ)": 8.73}], "agreement": {"margin": 0.05, "all methods": {"on_each_member's_sign": {"agree": 3, "disagree": 0}, "on_each_pair's_order": {"agree": 2, "disagree": 0, "too_close_to_tell": 1}}, "PBE0-D3(BJ) against ωB97M-V": {"on_each_member's_sign": {"agree": 3, "disagree": 0}, "on_each_pair's_order": {"agree": 2, "disagree": 0, "too_close_to_tell": 1}, "mean_difference": -0.21, "mean_absolute_difference_as_percent_of_the_mean_size": 2.8, "mean_absolute_difference_in_changes_between_members_as_percent_of_their_mean_size": 1.1}, "r²SCAN-D4 against ωB97M-V": {"on_each_member's_sign": {"agree": 3, "disagree": 0}, "on_each_pair's_order": {"agree": 2, "disagree": 0, "too_close_to_tell": 1}, "mean_difference": -0.38, "mean_absolute_difference_as_percent_of_the_mean_size": 5.0, "mean_absolute_difference_in_changes_between_members_as_percent_of_their_mean_size": 1.1}, "B2GP-PLYP-D3(BJ) against ωB97M-V": {"on_each_member's_sign": {"agree": 3, "disagree": 0}, "on_each_pair's_order": {"agree": 2, "disagree": 0, "too_close_to_tell": 1}, "mean_difference": -0.0267, "mean_absolute_difference_as_percent_of_the_mean_size": 0.7, "mean_absolute_difference_in_changes_between_members_as_percent_of_their_mean_size": 5.7}}}, {"quantity": "the adiabatic electron affinity, in eV", "methods_and_checks": ["Single points in PySCF, in a triple-zeta basis with diffuse functions (quadruple zeta for CCSD(T)), on ωB97X-D3(BJ) structures, with a shared spin–orbit shift and, unless the value is vertical, zero-point energy. A member may never have been made. Each ion has the lowest form that any start reached. Other isomers weren't searched for, and may lie lower. The check that follows covers only the members that are marked as within it. On 36 measured adiabatic electron affinities of transition metals' compounds (mostly oxides and carbonyls, with only two halides), ωB97M-V is off by a mean of 0.20 eV (9.8%), which passes the limit of 12% that was set beforehand, as do its trends."], "members": [{"member": "Hf(NMe2)4", "note": "In ωB97M-V the anion lies above the neutral and a free electron, so it's at best metastable.", "ωB97M-V": -0.72, "PBE0-D3(BJ)": -0.66, "r²SCAN-D4": -0.55, "B2GP-PLYP-D3(BJ)": -0.73}, {"member": "Hf(NMe2)3(OiPr)", "note": "In ωB97M-V the anion lies above the neutral and a free electron, so it's at best metastable.", "ωB97M-V": -0.68, "PBE0-D3(BJ)": -0.59, "r²SCAN-D4": -0.51, "B2GP-PLYP-D3(BJ)": -0.68}, {"member": "Hf(OiPr)4", "note": "In ωB97M-V the anion lies above the neutral and a free electron, so it's at best metastable.", "ωB97M-V": -0.67, "PBE0-D3(BJ)": -0.68, "r²SCAN-D4": -0.56, "B2GP-PLYP-D3(BJ)": -0.73}], "agreement": {"margin": 0.05, "all methods": {"on_each_member's_sign": {"agree": 3, "disagree": 0}, "on_each_pair's_order": {"agree": 0, "disagree": 0, "too_close_to_tell": 3}}, "PBE0-D3(BJ) against ωB97M-V": {"on_each_member's_sign": {"agree": 3, "disagree": 0}, "on_each_pair's_order": {"agree": 0, "disagree": 0, "too_close_to_tell": 3}, "mean_difference": 0.0467, "mean_absolute_difference_as_percent_of_the_mean_size": 7.7, "mean_absolute_difference_in_changes_between_members_as_percent_of_their_mean_size": null}, "r²SCAN-D4 against ωB97M-V": {"on_each_member's_sign": {"agree": 3, "disagree": 0}, "on_each_pair's_order": {"agree": 0, "disagree": 0, "too_close_to_tell": 3}, "mean_difference": 0.15, "mean_absolute_difference_as_percent_of_the_mean_size": 21.7, "mean_absolute_difference_in_changes_between_members_as_percent_of_their_mean_size": null}, "B2GP-PLYP-D3(BJ) against ωB97M-V": {"on_each_member's_sign": {"agree": 3, "disagree": 0}, "on_each_pair's_order": {"agree": 0, "disagree": 0, "too_close_to_tell": 3}, "mean_difference": -0.0233, "mean_absolute_difference_as_percent_of_the_mean_size": 3.4, "mean_absolute_difference_in_changes_between_members_as_percent_of_their_mean_size": null}}}, {"quantity": "the peak of the total cross section for ionisation by electrons, in Å²", "methods_and_checks": ["The binary-encounter-Bethe (BEB) model, on PySCF's Hartree–Fock orbitals with its threshold moved to DFT's ionisation energy, or on G₀W₀'s levels from ωB97X-D3(BJ). Both have core potentials beyond Ne. On 1 measured peak cross section of a transition metal's compound, BEB on Hartree–Fock's levels is off by 0.30 Å² (2.0%), but that is too few to judge."], "members": [{"member": "Hf(NMe2)4", "BEB on Hartree–Fock's levels": 35.7, "BEB on G₀W₀'s levels": 40.8}, {"member": "Hf(NMe2)3(OiPr)", "BEB on Hartree–Fock's levels": 36.6, "BEB on G₀W₀'s levels": 42.4}, {"member": "Hf(OiPr)4", "BEB on Hartree–Fock's levels": 41.3, "BEB on G₀W₀'s levels": 47.2}], "agreement": {"BEB on G₀W₀'s levels against BEB on Hartree–Fock's levels": {"on_each_member's_sign": {"agree": 3, "disagree": 0}, "on_each_pair's_order": {"agree": 3, "disagree": 0}, "mean_difference": 5.6, "mean_absolute_difference_as_percent_of_the_mean_size": 14.8, "mean_absolute_difference_in_changes_between_members_as_percent_of_their_mean_size": 14.3}}}, {"quantity": "the mean static electronic polarisability, in Å³", "methods_and_checks": ["ωB97M-V without its VV10 term, in PySCF, with all electrons in x2c-TZVPPall and diffuse functions. The polarisability is the electronic part alone, from the dipole in small static fields. The check that follows covers only the members that are marked as within it. On 16 measured polarisabilities (of hydrides, halides, three metallocenes and OsO4), ωB97M-V is off by a mean of 0.31 Å³ (3.6%), which passes the limit of 6% that was set beforehand, as do its trends."], "members": [{"member": "Hf(NMe2)4", "ωB97M-V": 27.3}, {"member": "Hf(NMe2)3(OiPr)", "ωB97M-V": 28.2}, {"member": "Hf(OiPr)4", "ωB97M-V": 30.9}]}]}